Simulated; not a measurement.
{"formula": "CaZn3O4", "space_group": "Cm", "property": "spin–orbit splittings at the band edges", "method": {"name": "r²SCAN with spin–orbit coupling", "program": "dft", "known_error": "In our tests on 11 semiconductors with no atom heavier than tellurium, r²SCAN's split-off energies were typically 5% under the measured ones (in Carrier and Wei, arXiv:cond-mat/0403409), while its gaps are usually too narrow, and its spin splittings have had only one test against measurement (Sakano et al., arXiv:1205.3005)."}, "notes": ["The bands, and so the gap, were made self-consistent with spin–orbit coupling, with no atom moved.", "The remaining notes are on the crystal's structure and ground state.", "The gap of an oxide of Zn, Cd, In or tetravalent Sn in r²SCAN is often half the real one."], "caution": "Some of these results are doubtful; see the notes after them.", "values": {"r²SCAN_gap_without_the_coupling_eV": 1.82, "r²SCAN_gap_with_the_coupling_eV": 1.8, "valence_top_at": "Γ", "conduction_bottom_at": "Γ", "valence_spin_splitting_meV": 0, "valence_spin_splitting_coefficient_α_eV_Å": 0.06, "conduction_spin_splitting_meV": 0, "conduction_spin_splitting_coefficient_α_eV_Å": "under 0.05"}, "structure": {"cell": {"a": 12.103, "b": 3.374, "c": 5.784, "beta": 117.89}, "sites": [["Ca", "2a", 0, 0, 0], ["Zn", "2a", 0.2402, 0, 0.8913], ["Zn", "2a", 0.5006, 0, 0.4877], ["Zn", "2a", 0.7557, 0, 0.4133], ["O", "2a", 0.0552, 0, 0.6887], ["O", "2a", 0.3087, 0, 0.2922], ["O", "2a", 0.5742, 0, 0.2545], ["O", "2a", 0.7935, 0, 0.7895]], "relaxed_in": "r²SCAN", "starting_structure": "a calculated one from the Alexandria database"}, "ground_state": {"method": "r²SCAN", "program": "dft", "energy_above_hull_meV_per_atom": 100, "magnetic_order": "none"}, "notes_on_the_results": {"notes": ["r²SCAN's gap with the coupling, 1.80 eV, is well under HSE06's with spin–orbit coupling, 3.01, which can make the spin splittings many times too large.", "Without the coupling, the valence edge at Γ has three levels within 45 meV. With it, the second pair of levels there lies 31 meV lower than the first, and the third 63 meV lower. The closest fit to one threefold level has a split-off energy of 36 meV, with the reverse of the coupling's sign in p orbitals. That doesn't count as a value, since unrelated levels can fit so small an energy by chance.", "Without the coupling, the conduction edge isn't a threefold level that lies clear of the other bands, so it gets no split-off energy.", "Spins at the valence edge: the band's two branches lie within 1 meV of each other. Near Γ they part by 2αk, with a linear coefficient α of 0.06 eV Å along [0 1 0] and next to nothing across it. The spins keep mostly to one axis, roughly along [2 0 1]. Their component along it makes up 100% of their squared length, with each direction of k weighted by its splitting squared. But the spin–orbit field that splits the branches keeps less to one axis than the spins do, since they follow it more fully along some axes than along others. The field's share, which is the largest α² over the sum of α² along α's three principal axes, is 96%, and counts as the overall share. Rashba's pattern makes up 52% of the spins' squared length, with the same weights.", "Spins at the conduction edge: the band's two branches lie within 1 meV of each other. Near Γ they have no splitting that is linear in k, or one with a coefficient under 0.05 eV Å. The fit gives about 0.008, which is too small to be resolved here.", "The remaining notes are on the crystal's structure and ground state.", "Learned potentials relaxed some other structures of this formula and put them higher, and DFT didn't calculate them, so one may still be lower."]}, "run_times": {"this_property": ["r²SCAN+SOC single point with band energies (8 atoms, 96 k-points, with a search for the band edges over many further k-points): 12 s on 16 vCPUs (AMD EPYC)."]}}